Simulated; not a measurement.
{"formula": "YAg2ScO4", "space_group": "P-3m1", "property": "relaxed structure and formation energy", "method": {"name": "r²SCAN", "program": "dft", "known_error": "On oxides and halides in our tests, it missed measured formation enthalpies by 0.07 eV per atom and volumes by 1% on average. Its competing phases and elements may have used any of our builds. Put on one zero, their energies agreed within 0.13 meV per atom in nine of ten, but about one magnetic run in fifty ended in another state."}, "notes": ["A learned potential took the relaxation's first steps, and DFT finished it. No distortion of lower symmetry was looked for, except any that an order of spins or orbitals brings, so the crystal may be unstable against one.", "The hull is built from a list of measured and predicted phases of these elements, in the same method. Most of those were relaxed by a learned potential and then loosely by DFT, which in a few left the potential's cell as it was.", "In our tests the cohesive energies of 22 transition metals missed by 0.4 eV per atom on average, and a compound carries its elements' errors in proportion.", "A label such as O1 counts that element's sites, in the structure's order.", "Our list of phases has no other structure of this formula, so none was compared.", "r²SCAN puts Cu's and Ag's filled d levels too high, so such a compound's gap is typically 0.8 to 1.5 eV too narrow, and can close."], "values": {"formation_energy_eV_per_atom": -2.449, "energy_above_hull_meV_per_atom": 41, "cohesive_energy_eV_per_atom": 5.61, "band_gap_eV": 2.72, "gap_is_direct": false, "least_direct_gap_eV": 3.2, "density_g_per_cm3": 5.67, "volume_Å3_per_atom": 15.15, "magnetic_order": "none", "dimensions_of_bonding": 3, "is_polar": false, "nearest_neighbours_Å": {"Ag–O": 2.07, "Sc–O": 2.16, "Y–O": 2.24}, "neighbours": {"Ag": "2 O at 2.07 Å (180° apart)", "Y": "6 O at 2.24 Å [YO₆ octahedron, angles 83 to 97°]", "Sc": "6 O at 2.16 Å [ScO₆ octahedron, angles 78 to 102°]", "O1": "1 Ag at 2.07 Å and 3 Y at 2.24 Å", "O2": "1 Ag at 2.07 Å and 3 Sc at 2.16 Å"}, "shortest_distances_of_other_pairs_Å": {"Ag–Ag": 3.36, "Y–Y": 3.36, "Sc–Sc": 3.36, "Ag–Sc": 3.6, "Ag–Y": 3.73}, "lowest_mixture_of_other_formulas": [{"formula": "AgScO2", "space_group": "P6_3/mmc", "share_of_atoms": 0.5, "formation_energy_eV_per_atom": -2.498, "structure_is_from": "the Materials Project"}, {"formula": "YAgO2", "space_group": "P6_3/mmc", "share_of_atoms": 0.5, "formation_energy_eV_per_atom": -2.481, "structure_is_from": "the Materials Project"}], "energy_above_that_mixture_meV_per_atom": 41}, "structure": {"cell": {"a": 3.357, "c": 12.421}, "sites": [["Ag", "2d", "1/3", "2/3", 0.2561], ["Y", "1a", 0, 0, 0], ["Sc", "1b", 0, 0, 0.5], ["O", "2d", "1/3", "2/3", 0.0898], ["O", "2d", "1/3", "2/3", 0.4225]], "relaxed_in": "r²SCAN", "before_relaxation": {"source": "a calculated one from the Open Quantum Materials Database", "space_group": "P-3m1", "cell": {"a": 3.331, "c": 12.523}, "sites": [["Ag", "2d", "1/3", "2/3", 0.2566], ["Y", "1a", 0, 0, 0], ["Sc", "1b", 0, 0, 0.5], ["O", "2d", "1/3", "2/3", 0.0909], ["O", "2d", "1/3", "2/3", 0.4224]]}}, "notes_on_the_results": {"notes": ["Through its 6 O, Y shares edges with 6 Y. Through its 6 O, Sc shares edges with 6 Sc. That count leaves out Ag.", "The formation energy is relative to fcc Ag, hcp Y (ferromagnetic in r²SCAN, unlike the real metal; the moments lower that metal by about 40 meV per Y atom), hcp Sc (ferromagnetic in r²SCAN, unlike the real metal; the moments lower that metal by about 40 meV per Sc atom) and O₂ molecules.", "No moments survive from a start with parallel spins.", "The band gap is indirect, from M to Γ. The least direct gap lies at Γ."]}, "run_times": {"relaxation_and_ground_state": ["The learned potential PET-MAD, first guess at the structure, which DFT may not use (8 atoms): 14 s on 4 vCPUs (AMD EPYC).", "r²SCAN single point, 2 runs (8 atoms): 8 s (363 k-points) and 9 s (98 k-points, spin-polarised) on 4 vCPUs (AMD EPYC).", "r²SCAN relaxation (8 atoms, 98 k-points, 5 steps): 8 s on 4 vCPUs (AMD EPYC).", "r²SCAN single point with band energies, 2 runs (8 atoms, 98 k-points): 5 s (bands at 22 k-points) and 9 s (bands at 70 k-points) on 4 vCPUs (AMD EPYC).", "Together these used 3.5 vCPU-minutes."]}}